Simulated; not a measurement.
{"formula": "Sr8ZnSn2", "space_group": "C2/m", "property": "plasma frequency and Fermi velocity", "method": {"name": "r²SCAN", "program": "The DFT code and BoltzTraP2 26.3.1", "known_error": "In our tests on 28 metals, its plasma frequencies missed the measured ones by 13% in the median and were mostly too high, most of all in the magnets Fe and FeSn, at 1.7 and 2.6 times the measured."}, "notes": ["BoltzTraP2 interpolated the bands from 403 irreducible k-points. The sums over the Fermi surface are at 300 K, without spin–orbit coupling. The plasma frequency is Drude's, unscreened. All electrons are taken to have one mean free path λ, which isn't calculated. Correlations that make electrons heavier are left out.", "These are the figures of the magnetic order that is given, and can change much with that order.", "The remaining notes are on the crystal's structure and ground state.", "r²SCAN can give a metal moments that are too large, or that the real one lacks, and can choose the wrong order."], "structure": {"cell": {"a": 20.976, "b": 5.595, "c": 7.801, "beta": 104.55}, "sites": [["Sr", "4i", 0.0926, 0, 0.4414], ["Sr", "4i", 0.1593, 0, 0.9617], ["Sr", "4i", 0.289, 0, 0.6904], ["Sr", "4i", 0.4679, 0, 0.2049], ["Zn", "2a", 0, 0, 0], ["Sn", "4i", 0.3098, 0, 0.2776]], "relaxed_in": "r²SCAN", "starting_structure": "a calculated one from the Alexandria database"}, "values": {"plasma_frequency_eV": 1.42, "rms_fermi_velocity_1e5_m_per_s": 2.91, "resistivity_times_mean_free_path_1e-16_ohm_m2": 79.3, "lowest_plasma_frequency_eV": 0.95, "highest_plasma_frequency_eV": 1.64, "resistivity_times_mean_free_path_along_best_axis_1e-16_ohm_m2": 57.0, "resistivity_times_mean_free_path_along_worst_axis_1e-16_ohm_m2": 149, "spin_polarisation_of_current_percent": 39}, "ground_state": {"method": "r²SCAN", "program": "dft", "energy_above_hull_meV_per_atom": 58, "magnetic_order": "ferromagnetic"}, "notes_on_the_results": {"notes": ["The plasma frequency is 1.64 eV along b, 1.57 at 5° from the normal to the ab plane and 0.95 at 5° from a, with a root mean square of 1.42.", "The resistivity times λ is 57.0 × 10⁻¹⁶ Ω m² along b, 73.8 normal to the ab plane and 149 along a, with a harmonic mean of 79.3.", "The mean plasma frequency is 1.18 eV for the majority spin and 0.79 eV for the minority spin, which add in squares. In these sums the two spins have 0.31 and 0.06 states per eV and atom, with root-mean-square velocities of 2.63 and 4.15 × 10⁵ m/s. With one relaxation time, the current's spin polarisation is 39%, in favour of the majority spin."]}, "run_times": {"this_property": ["r²SCAN single point with band energies, 5 runs (11 atoms, 240 k-points, spin-polarised): from 64 s (bands at 57 k-points) to 95 s (bands at 320 k-points) on 16 vCPUs (AMD EPYC), summing to 6.8 min.", "BoltzTraP2, band interpolation and Boltzmann transport, 3 runs (11 atoms): from 4 s (11 bands, 57 irreducible k-points) to 5 s (10 bands, 403 irreducible k-points) on 4 vCPUs (AMD EPYC), summing to 14 s.", "Together these used 1.8 vCPU-hours."]}}